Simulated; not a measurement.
{"formula": "CaYPt2", "space_group": "P4/mmm", "property": "electron–phonon coupling and superconductivity", "method": {"name": "Harmonic phonons and their coupling to the electrons by linear response in PBEsol, with spin–orbit coupling, and then the isotropic Eliashberg equations, with an assumed μ* of 0.13, the conventional value (arXiv:cond-mat/9604124), which we take at the phonons' root mean square energy", "program": "dft", "known_error": "In our tests on 11 heavy superconductors it gave 0.4 to 3.4 times the measured transition temperatures, and typically 0.8 times."}, "notes": ["The mesh of phonons stands for a supercell 12 Å wide. The electrons' smearing of 0.4 eV, with which the phonons were calculated, can hide a weak charge-density wave. For the sums over the Fermi surface, the phonons and their coupling were interpolated onto a much denser mesh.", "A transition temperature of zero means that none was found down to 0.1 K.", "It's in PBEsol since we don't run r²SCAN's linear response with spin–orbit coupling."], "caution": "Some of these results are doubtful; see the notes after them.", "values": {"electron_phonon_coupling_lambda": 0.23, "lambda_by_the_element_that_moves": {"Ca": 0.03, "Y": 0.04, "Pt": 0.16}, "three_lowest_branches_share_of_lambda_percent": 48, "most_strongly_coupled_share_of_the_zone_that_gives_half_of_lambda_percent": 45, "superconducting_temperature_K": 0.0, "superconducting_temperature_at_other_mu_star_K": {"0.10": 0, "0.16": 0}, "superconducting_temperature_anisotropic_K": 0.0, "sommerfeld_coefficient_with_phonon_enhancement_mJ_per_K2_per_mol_of_formula_units": 5.0, "states_of_both_spins_at_fermi_level_per_eV_per_atom": 0.43, "plasma_energy_eV": 5.8, "root_mean_square_fermi_speed_1e6_m_per_s": 0.79, "coupling_weighted_logarithmic_mean_phonon_energy_meV": 8.9, "coupling_weighted_root_mean_square_phonon_energy_meV": 12, "lambda_times_mean_square_phonon_energy_meV2": 35, "phonon_energy_below_which_half_of_lambda_lies_meV": 7.9, "highest_phonon_energy_meV": 29}, "structure": {"cell": {"a": 3.475, "c": 7.005}, "sites": [["Ca", "1a", 0, 0, 0], ["Y", "1b", 0, 0, 0.5], ["Pt", "2h", 0.5, 0.5, 0.2675]], "relaxed_in": "r²SCAN", "starting_structure": "a calculated one from the Alexandria database"}, "ground_state": {"method": "r²SCAN", "program": "dft", "energy_above_hull_meV_per_atom": 27, "magnetic_order": "none"}, "notes_on_the_results": {"notes": ["The values aren't for the structure given, but for the one to which it relaxes again in PBEsol without spin–orbit coupling, where its volume is 2.8% smaller.", "With an eighth of the points on the mesh for the Fermi surface, λ comes out 2% higher. The full mesh's density of states is within 3% of the converged one. The phonons' own mesh wasn't refined. At q = (0, 0, 0.5), q = (0.5, 0, 0.5) and q = (0.5, 0.5, 0.5) in the reciprocal axes of the cell that is given, where a distortion would double the primitive cell, the phonons are merely interpolated, so an instability there could be missed.", "The remaining notes are on the crystal's structure and ground state.", "The crystal lies 27 meV per atom above another structure of this formula, one built by analogy with a form of LuYPt₂, in space group Pmn2_1."]}, "run_times": {"this_property": ["PBEsol single point (4 atoms, 100 k-points): 5 s on 4 vCPUs (Intel Xeon).", "PBEsol relaxation, 2 runs (4 atoms, 5 steps): 10 s (432 k-points) and 37 s (2,560 k-points) on 4 vCPUs (Intel Xeon).", "PBEsol+SOC DFPT electron–phonon coupling with its ground state, Boltzmann resistivity and Eliashberg equations (4 atoms, 432 k-points, 16-point q-mesh, 8,192-point fine k- and q-mesh): 27 min on 60 vCPUs (Intel Xeon).", "Together these used 27 vCPU-hours."]}}